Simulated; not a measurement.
{"formula": "Ba3SrCa3", "space_group": "P6/mmm", "property": "magnetic moments under pressure", "method": {"name": "r²SCAN, from cells of slightly less and more volume with the shape and atoms relaxed, at 0 K", "program": "dft", "known_error": "In our tests of r²SCAN on three strongly magnetic metals, the net moment's fall with pressure was within 12% of the measured one in two of them, but three times too small in YFe₂, and in 29 crystals whose d ln m/d ln V was 1 or more, another meta-GGA found no magnetic order in half, and typically differed by a factor of two in the rest."}, "caution": "Some of these results are doubtful; see the notes after them.", "structure": {"cell": {"a": 7.652, "c": 15.611}, "sites": [["Ba", "2c", "1/3", "2/3", 0], ["Ba", "2d", "1/3", "2/3", 0.5], ["Ba", "2e", 0, 0, 0.1237], ["Sr", "2e", 0, 0, 0.3774], ["Ca", "6i", 0.5, 0, 0.2544]], "relaxed_in": "r²SCAN", "starting_structure": "a calculated one from the Alexandria database"}, "values": {"log_moment_slope_with_log_volume": 0.04, "hydrostatic_bulk_modulus_GPa": 12.0}, "ground_state": {"method": "r²SCAN", "program": "dft", "energy_above_hull_meV_per_atom": 20, "magnetic_order": "ferrimagnetic", "kind_of_order_is_decided_in_this_method": false}, "notes_on_the_results": {"notes": ["Those differ slightly, which adds to the error of any difference between the runs, and can by itself fail a check.", "With 2% less and more volume (steps of 0.02 in ln V), and the shape and atoms relaxed, in the same magnetic order, the pressure changes by +0.25 and −0.23 GPa, which is a bulk modulus of 12.0 GPa. Each 1% of volume changes a by 0.31% and c by 0.39%.", "The integral of the spin density's size, which is 0.55 μB per atom, changes by −0.10% when squeezed and by +0.07% when stretched, so d ln m/d ln V is 0.04. The net moment changes by −0.010 and +0.006 μB per formula unit.", "Its elastic constants didn't settle whether the structure is mechanically stable, and these results are for it with its symmetry kept.", "The remaining notes are on the crystal's structure and ground state.", "DFT often gives a metal weak moments that the real one lacks, so this one's may not be real."]}, "run_times": {"this_property": ["r²SCAN relaxation in a fixed cell, 5 runs (14 atoms, 196 k-points, spin-polarised): from 1.9 min (1 step) to 5.4 min (3 steps) on 16 vCPUs (AMD EPYC), summing to 18 min.", "r²SCAN relaxation in a fixed cell (14 atoms, 196 k-points, spin-polarised, 3 steps): 25 min on 16 vCPUs (AMD EPYC).", "Together these used 11 vCPU-hours."]}}